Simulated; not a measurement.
{"formula": "Ca4SiAs", "space_group": "P4/mmm", "property": "orbital make-up of the electronic states", "method": {"name": "r²SCAN, with Löwdin's projections of the states", "program": "our DFT code", "known_error": "In our tests on 61 crystals, our DFT code and VASP agreed within 0.05 eV on a centre and 1 point on a share nine times in ten, but another choice of orbitals often changes a share by 10 to 60% of itself, and typically moves a centre by 0.1 eV, or by 0.3 for an early metal's d and 0.7 for a metal's p."}, "notes": ["Our DFT code projects the states on free atoms' orbitals, made orthogonal by Löwdin's method, and our own script averages over energy, so counts and shares are approximate.", "A shell's centre is the mean energy of the middle 80% of its filled states, over all its element's atoms, and its marks are the means around their 10% and 90% points. Its count includes its share of the bonds, so a formally empty shell has one too.", "Energies are from the Fermi level, and states are counted down to −17 eV. A shell may have gaps between its marks, so its centre is a mean and needn't be a level. Weight in a distant band can pull a mark far out, and the centre too.", "Densities of states are of both spins, and are converged to about 5%, except beside narrow peaks and in dips. Those at the Fermi level are averaged over about 0.1 eV, so beside a steep edge they take in its tail.", "The rest of the states lies in shells that aren't named, such as most elements' outer s, or in no orbital, as between the atoms. Most metals' empty p shells aren't projected on, so their neighbours' counts and shares take in part of that weight.", "The empty d shell of Ca is projected on for the shares, and not for the counts.", "The d shell of Ca is wide enough to take in part of the neighbours' states, so its weight at the Fermi level can be too high."], "structure": {"cell": {"a": 4.995, "c": 7.048}, "sites": [["Ca", "4i", 0, 0.5, 0.2468], ["Si", "1a", 0, 0, 0], ["As", "1d", 0.5, 0.5, 0.5]], "relaxed_in": "r²SCAN", "starting_structure": "a calculated one from the Alexandria database"}, "values": {"filled_shells": {"Si 3p": {"electrons_per_atom": 4.5, "centre_eV": -1.84, "lower_mark_eV": -2.7, "upper_mark_eV": -1.4}, "As 4s": {"electrons_per_atom": 1.8, "centre_eV": -11.14, "lower_mark_eV": -11.2, "upper_mark_eV": -10.7}, "As 4p": {"electrons_per_atom": 5.0, "centre_eV": -3.13, "lower_mark_eV": -3.7, "upper_mark_eV": -2.1}}, "states_at_the_fermi_level_per_eV_per_atom": 0.42, "mean_states_per_eV_per_atom_in_ranges_from_the_fermi_level": {"−1.5 to 0 eV": 0.21, "−0.3 to 0 eV": 0.39, "0 to 0.3 eV": 0.43, "0 to 1.5 eV": 0.58}, "shares_at_the_fermi_level_percent": {"Ca 3d": 81, "Si 3p": 3, "As 4p": 1, "the rest": 14}, "states_at_the_fermi_level_per_eV_per_atom_of_its_element": {"Ca 3d": 0.52, "Si 3p": 0.072, "As 4s": 0.005, "As 4p": 0.028}}, "ground_state": {"method": "r²SCAN", "program": "our DFT code", "energy_above_hull_meV_per_atom": 15, "magnetic_order": "none"}, "notes_on_the_results": {"notes": ["Within 1.5 eV of the Fermi level the density of states, per eV and atom and averaged over about 0.1 eV, is highest (1.16) at the upper end of that range. Unaveraged, it is under 0.002, as in a gap or a very light band, from about −1.24 to −0.74 eV."]}, "run_times": {"this_property": ["Our DFT code, r²SCAN single point with density of states, 4 runs (6 atoms, 1,690-point k-mesh for the density of states, spin-polarised): from 23 s (245 k-points) to 51 s (968 k-points) on 16 vCPUs (AMD EPYC), summing to 2.5 min.", "Of these, the runs added for the analysis of the shells (methods run: r²SCAN) used 19 vCPU-minutes.", "Of these, the runs added for the analysis of the Fermi level (methods run: r²SCAN) used 22 vCPU-minutes.", "A calculation may also rest on runs that weren't added for it."]}}